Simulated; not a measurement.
{"formula": "Rb2Ni(SO4)2·6H2O", "space_group": "P2_1/c", "property": "electric field gradients and quadrupole couplings", "method": {"name": "r²SCAN+U (U = 2.4 eV on Ni)", "program": "our DFT code", "known_error": "In our tests on 74 crystals, none a known magnet or with a U, 83 quadrupole couplings lay typically 10% from the measured ones, but small ones can be far off, and in four salts with nearly degenerate d orbitals Fe's Mössbauer splittings were mostly 1.6 to 3 times too large."}, "notes": ["The gradients are for atoms at rest. Vzz is the tensor's principal value of largest size. A coupling is the size of eQVzz/h, for the isotope's tabulated quadrupole moment Q (Stone, IAEA, INDC(NDS)-0833, 2021). A site's number counts its element's sites in the structure's order.", "The gradient at Ni is less sure than the known error says. In our repeats of gradients over 0.3 × 10²¹ V/m² that passed our other checks, our DFT code's and VASP's sizes differed by over a quarter at 17 of 48 sites of Ni and 12 of 44 of Ir, against 4% of all others.", "The gradients are those of the magnetic state, whose order, uneven filling of the orbitals or slight distortion can give a site a gradient or an asymmetry that the structure's symmetry forbids. Where it makes a site's atoms differ, the largest is given. An NQR line leaves out the hyperfine field of that order, which would split it.", "Our tests had no ²H. Where water or a CH₃, NH₃ or NH₄ group turns, a measured coupling is an average, and can be far smaller.", "The remaining notes are on the crystal's structure and ground state.", "In our tests on oxides of divalent Mn or Ni, the gap in r²SCAN with a U was mostly too narrow, by up to 1.8 eV.", "r²SCAN+U can choose the wrong magnetic order, or give one to a crystal that really has none."], "caution": "Some of these results are doubtful; see the notes after them.", "structure": {"cell": {"a": 6.234, "b": 12.349, "c": 9.077, "beta": 105.95}, "sites": [["Rb", "4e", 0.3477, 0.1513, 0.633], ["Ni", "2a", 0, 0, 0], ["H", "4e", 0.009, 0.6856, 0.645], ["H", "4e", 0.0731, 0.596, 0.772], ["H", "4e", 0.0855, 0.1254, 0.244], ["H", "4e", 0.3159, 0.0922, 0.2129], ["H", "4e", 0.3202, 0.6423, 0.5262], ["H", "4e", 0.3389, 0.557, 0.4046], ["S", "4e", 0.2702, 0.6376, 0.0958], ["O", "4e", 0.0247, 0.1108, 0.8315], ["O", "4e", 0.0576, 0.6761, 0.1222], ["O", "4e", 0.16, 0.1125, 0.1636], ["O", "4e", 0.2252, 0.571, 0.9554], ["O", "4e", 0.2993, 0.5648, 0.5014], ["O", "4e", 0.3944, 0.5704, 0.2278], ["O", "4e", 0.4109, 0.732, 0.0827]], "relaxed_in": "r²SCAN+U (U = 2.4 eV on Ni)", "starting_structure": "a measured one from the Crystallography Open Database"}, "values": {"sites": {"Rb": {"Vzz_1e21_V_per_m2": 1.47, "asymmetry": 0.79, "Vzz_axis": "at 84° to its shortest bond (to O)", "isotope": "87Rb", "quadrupole_coupling_size_MHz": 4.73, "highest_NQR_line_MHz": 2.6}, "Ni": {"Vzz_1e21_V_per_m2": -2.79, "asymmetry": 0.4, "isotope": "61Ni", "quadrupole_coupling_size_MHz": 10.9, "highest_NQR_line_MHz": 5.61}, "H1": {"Vzz_1e21_V_per_m2": 3.3, "asymmetry": 0.1, "isotope": "2H", "quadrupole_coupling_size_MHz": 0.228, "highest_NQR_line_MHz": 0.177}, "H2": {"Vzz_1e21_V_per_m2": 3.16, "asymmetry": 0.11, "isotope": "2H", "quadrupole_coupling_size_MHz": 0.218, "highest_NQR_line_MHz": 0.17}, "H3": {"Vzz_1e21_V_per_m2": 3.44, "asymmetry": 0.11, "isotope": "2H", "quadrupole_coupling_size_MHz": 0.238, "highest_NQR_line_MHz": 0.185}, "H4": {"Vzz_1e21_V_per_m2": 3.26, "asymmetry": 0.11, "isotope": "2H", "quadrupole_coupling_size_MHz": 0.225, "highest_NQR_line_MHz": 0.175}, "H5": {"Vzz_1e21_V_per_m2": 3.22, "asymmetry": 0.13, "isotope": "2H", "quadrupole_coupling_size_MHz": 0.222, "highest_NQR_line_MHz": 0.174}, "H6": {"Vzz_1e21_V_per_m2": 3.39, "asymmetry": 0.12, "isotope": "2H", "quadrupole_coupling_size_MHz": 0.234, "highest_NQR_line_MHz": 0.183}, "S": {"Vzz_1e21_V_per_m2": -0.63, "asymmetry": 0.7, "isotope": "33S", "quadrupole_coupling_size_MHz": 1.06, "highest_NQR_line_MHz": 0.572}, "O1": {"Vzz_1e21_V_per_m2": -12.4, "asymmetry": 0.76, "isotope": "17O", "quadrupole_coupling_size_MHz": 7.68, "highest_NQR_line_MHz": 2.11}, "O2": {"Vzz_1e21_V_per_m2": 13.7, "asymmetry": 0.11, "isotope": "17O", "quadrupole_coupling_size_MHz": 8.45, "highest_NQR_line_MHz": 2.53}, "O3": {"Vzz_1e21_V_per_m2": -12.6, "asymmetry": 0.8, "isotope": "17O", "quadrupole_coupling_size_MHz": 7.77, "highest_NQR_line_MHz": 2.12}, "O4": {"Vzz_1e21_V_per_m2": 13.5, "asymmetry": 0.07, "isotope": "17O", "quadrupole_coupling_size_MHz": 8.34, "highest_NQR_line_MHz": 2.5}, "O5": {"Vzz_1e21_V_per_m2": -12.8, "asymmetry": 0.68, "isotope": "17O", "quadrupole_coupling_size_MHz": 7.93, "highest_NQR_line_MHz": 2.21}, "O6": {"Vzz_1e21_V_per_m2": 13.5, "asymmetry": 0.13, "isotope": "17O", "quadrupole_coupling_size_MHz": 8.36, "highest_NQR_line_MHz": 2.5}, "O7": {"Vzz_1e21_V_per_m2": 13.4, "asymmetry": 0.1, "isotope": "17O", "quadrupole_coupling_size_MHz": 8.27, "highest_NQR_line_MHz": 2.48}}}, "ground_state": {"method": "r²SCAN+U", "program": "our DFT code", "energy_above_hull_meV_per_atom": 0, "magnetic_order": "ferromagnetic", "kind_of_order_is_decided_in_this_method": false}, "notes_on_the_results": {"notes": ["Where the asymmetry is near 1, Vzz's sign and axis say little.", "The remaining notes are on the crystal's structure and ground state.", "The magnetic order is undecided, since the lowest states are too close to rank with confidence."]}, "run_times": {"this_property": ["Our DFT code, r²SCAN+U single point with electric field gradients (62 atoms, 60 k-points, spin-polarised): 1.9 min on 16 vCPUs (AMD EPYC)."]}}